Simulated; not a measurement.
{"formula": "ZnBeTe2", "space_group": "Pna2_1", "property": "spin–orbit splittings at the band edges", "method": {"name": "r²SCAN with spin–orbit coupling", "program": "dft", "known_error": "In our tests on 11 semiconductors with no atom heavier than tellurium, r²SCAN's split-off energies were typically 5% under the measured ones (in Carrier and Wei, arXiv:cond-mat/0403409), while its gaps are usually too narrow, and its spin splittings have had only one test against measurement (Sakano et al., arXiv:1205.3005)."}, "notes": ["The bands, and so the gap, were made self-consistent with spin–orbit coupling, with no atom moved.", "The remaining notes are on the crystal's structure and ground state.", "The gap in r²SCAN+rVV10 is typically 20 to 30% too narrow, by our tests.", "With spin–orbit coupling a gap in r²SCAN+rVV10 is usually too narrow, so it needn't be nearer the real one than the gap without."], "structure": {"cell": {"a": 7.128, "b": 8.268, "c": 6.81}, "sites": [["Zn", "4a", 0.0863, 0.1241, 0], ["Be", "4a", 0.0787, 0.6257, 0.0017], ["Te", "4a", 0.071, 0.6132, 0.6414], ["Te", "4a", 0.0955, 0.1368, 0.6142]], "relaxed_in": "r²SCAN+rVV10", "starting_structure": "a calculated one from the Alexandria database"}, "values": {"r²SCAN_gap_without_the_coupling_eV": 2.34, "r²SCAN_gap_with_the_coupling_eV": 2.05, "valence_top_at": "Γ", "conduction_bottom_at": "Γ", "valence_split_off_energy_eV": 0.91, "valence_spin_splitting_meV": 0, "valence_spin_splitting_coefficient_α_eV_Å": "under 0.05", "conduction_spin_splitting_meV": 0, "conduction_spin_splitting_coefficient_α_eV_Å": 0.23}, "ground_state": {"method": "r²SCAN+rVV10", "program": "dft", "energy_above_hull_meV_per_atom": 10, "magnetic_order": "none"}, "notes_on_the_results": {"notes": ["Without the coupling, the valence edge at Γ has three levels within 164 meV. With it, the second pair of levels there lies 109 meV lower than the first, and the third 972 meV lower. That fits one threefold level which the crystal field has split, with a split-off energy of 908 meV, though the levels' orbitals weren't examined.", "Without the coupling, the conduction edge isn't a threefold level that lies clear of the other bands, so it gets no split-off energy.", "Spins at the valence edge: the band's two branches lie within 1 meV of each other. Near Γ they have no splitting that is linear in k, or one with a coefficient under 0.05 eV Å.", "Spins at the conduction edge: the band's two branches lie within 1 meV of each other. Near Γ they part by 2αk, with a linear coefficient α of 0.23 eV Å along [0 1 0] and next to nothing across it. The spins keep mostly to one axis, along [1 0 0]. Their component along it makes up 98% of their squared length, with each direction of k weighted by its splitting squared. Rashba's pattern makes up 62% of the spins' squared length, with the same weights."]}, "run_times": {"this_property": ["r²SCAN single point, 2 runs (16 atoms): 16 s (36 k-points) and 46 s (96 k-points) on 4 vCPUs (AMD EPYC).", "r²SCAN single point with band energies, 2 runs (16 atoms, 36 k-points): 12 s (bands at 30 k-points) and 17 s (bands at 72 k-points) on 16 vCPUs (AMD EPYC).", "r²SCAN single point with band energies, 3 runs (16 atoms, 36 k-points): from 10 s (bands at 7 k-points) to 22 s (bands at 8 k-points) on 4 vCPUs (AMD EPYC), summing to 52 s.", "r²SCAN+SOC single point with band energies (16 atoms, 36 k-points, with a search for the band edges over many further k-points): 1.8 min on 16 vCPUs (AMD EPYC).", "Together these used 43 vCPU-minutes."]}}